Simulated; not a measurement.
{"formula": "Hf2Rh5Sn", "space_group": "Pbam", "property": "relaxed structure and formation energy", "method": {"name": "r²SCAN", "program": "dft", "known_error": "On alloys and other crystals with few anions or none in our tests, it missed measured formation enthalpies by 0.05 eV per atom and volumes by 1.5% on average. Its competing phases and elements may have used any of our builds. Put on one zero, their energies agreed within 0.13 meV per atom in nine of ten, but about one magnetic run in fifty ended in another state."}, "notes": ["A learned potential took the relaxation's first steps, and DFT finished it. No distortion of lower symmetry was looked for, except any that an order of spins or orbitals brings, so the crystal may be unstable against one.", "The values with spin–orbit coupling rest on a further run, with no atom moved. All the others leave it out.", "The hull is built from a list of measured and predicted phases of these elements, in the same method. Most of those were relaxed by a learned potential and then loosely by DFT, which in a few left the potential's cell as it was.", "In our tests the cohesive energies of 22 transition metals missed by 0.4 eV per atom on average, and a compound carries its elements' errors in proportion.", "The states at the Fermi level are averaged over about 0.1 eV.", "A label such as Rh1 counts that element's sites, in the structure's order.", "The formation energy is relative to hcp Hf, fcc Rh and grey Sn.", "Our list of phases has no other structure of this formula, so none was compared.", "r²SCAN puts grey tin, the reference for Sn, about 0.1 eV per atom too far below white tin, the metal (against the real difference in Mehl et al., arXiv:2010.07168). So a metal's formation energy can be about 0.1 eV too high for each Sn atom, as our fit to measured intermetallics also finds, with a wide scatter. That changes its energy above the hull only where elemental Sn is a competing phase."], "structure": {"cell": {"a": 5.579, "b": 11.016, "c": 4.112}, "sites": [["Hf", "4g", 0.1825, 0.1416, 0], ["Rh", "2b", 0, 0, 0.5], ["Rh", "4g", 0.2041, 0.3854, 0], ["Rh", "4h", 0.0602, 0.7477, 0.5], ["Sn", "2d", 0, 0.5, 0.5]], "relaxed_in": "r²SCAN", "before_relaxation": {"source": "a calculated one from the Alexandria database", "space_group": "Pbam", "cell": {"a": 5.628, "b": 11.119, "c": 4.126}, "sites": [["Hf", "4g", 0.183, 0.1417, 0], ["Rh", "2b", 0, 0, 0.5], ["Rh", "4g", 0.2056, 0.3849, 0], ["Rh", "4h", 0.0588, 0.7477, 0.5], ["Sn", "2d", 0, 0.5, 0.5]]}}, "values": {"formation_energy_eV_per_atom": -0.919, "energy_above_hull_meV_per_atom": 0, "cohesive_energy_eV_per_atom": 6.32, "band_gap_eV": 0.0, "states_at_fermi_level_per_eV_per_atom": 0.43, "unenhanced_sommerfeld_coefficient_mJ_per_K2_per_mol_of_atoms": 1.01, "density_g_per_cm3": 13.01, "volume_Å3_per_atom": 15.8, "magnetic_order": "none", "formation_energy_with_spin_orbit_eV_per_atom": -0.919, "band_gap_with_spin_orbit_eV": 0.0, "states_at_fermi_level_with_spin_orbit_per_eV_per_atom": 0.43, "dimensions_of_bonding": 3, "is_polar": false, "nearest_neighbours_Å": {"Rh–Sn": 2.67, "Hf–Rh": 2.69}, "neighbours": {"Hf": "10 Rh at 2.69 to 2.93 Å and 2 Sn at 3.13 Å [cuboctahedron]", "Rh1": "4 Hf at 2.77 Å, 2 Sn at 2.79 Å and 6 Rh (2 at 2.80 and 4 at 2.92 Å) [cuboctahedron]", "Rh2": "2 Sn at 2.67 Å, 4 Hf (2 at 2.69, 1 at 2.89 and 1 at 2.93 Å) and 6 Rh (2 at 2.87 and 4 at 2.92 Å) [cuboctahedron]", "Rh3": "4 Hf (2 at 2.75 and 2 at 2.77 Å), 1 Sn at 2.75 Å and 7 Rh at 2.79 to 2.92 Å [cuboctahedron]", "Sn": "8 Rh (4 at 2.67, 2 at 2.75 and 2 at 2.79 Å) and 4 Hf at 3.13 Å [cuboctahedron]"}, "shortest_distances_of_other_pairs_Å": {"Hf–Hf": 3.67}, "lowest_mixture_of_other_formulas": [{"formula": "HfRh3", "space_group": "Pm-3m", "share_of_atoms": 0.5, "formation_energy_eV_per_atom": -0.779, "structure_is_from": "the Materials Project"}, {"formula": "Rh2HfSn", "space_group": "I4/mmm", "share_of_atoms": 0.5, "formation_energy_eV_per_atom": -0.838, "structure_is_from": "OQMD"}], "energy_above_that_mixture_meV_per_atom": -111}, "notes_on_the_results": {"notes": ["The relaxed crystal is itself among the listed phases, one from Alexandria.", "No lower state came from starting with parallel spins."]}, "run_times": {"relaxation_and_ground_state": ["The learned potential PET-MAD, first guess at the structure, which DFT may not use (16 atoms): 12 s on 4 vCPUs (AMD EPYC).", "r²SCAN single point, 2 runs (16 atoms): 40 s (140 k-points, light settings) and 45 s (40 k-points, spin-polarised) on 4 vCPUs (Intel Xeon).", "r²SCAN single point, 3 runs (16 atoms): from 12 s (140 k-points, spin-polarised, light settings) to 18 s (378 k-points) on 16 vCPUs, summing to 44 s.", "r²SCAN relaxation (16 atoms, 168 k-points, 5 steps): 17 s on 16 vCPUs (AMD EPYC).", "r²SCAN single point with band energies (16 atoms, 180 k-points, bands at 170 k-points): 22 s on 16 vCPUs (AMD EPYC).", "r²SCAN single point with density of states (16 atoms, 108 k-points, 864-point k-mesh for the density of states): 23 s on 16 vCPUs (Intel Xeon).", "r²SCAN+SOC single point with density of states (16 atoms, 108 k-points, 864-point k-mesh for the density of states): 75 s on 16 vCPUs (AMD EPYC).", "Together these used 55 vCPU-minutes."]}}